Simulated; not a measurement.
{"formula": "Y6Si2C", "space_group": "P2_1/c", "property": "orbital make-up of the electronic states", "method": {"name": "r²SCAN, with Löwdin's projections of the states", "program": "our DFT code", "known_error": "In our tests on 61 crystals, our DFT code and VASP agreed within 0.05 eV on a centre and 1 point on a share nine times in ten, but another choice of orbitals often changes a share by 10 to 60% of itself, and typically moves a centre by 0.1 eV, or by 0.3 for an early metal's d and 0.7 for a metal's p."}, "notes": ["Our DFT code projects the states on free atoms' orbitals, made orthogonal by Löwdin's method, and our own script averages over energy, so counts and shares are approximate.", "A shell's centre is the mean energy of the middle 80% of its filled states, over all its element's atoms, and its marks are the means around their 10% and 90% points. Its count includes its share of the bonds, so a formally empty shell has one too.", "Energies are from the Fermi level, and states are counted down to −17 eV. A shell may have gaps between its marks, so its centre is a mean and needn't be a level. Weight in a distant band can pull a mark far out, and the centre too.", "Densities of states are of both spins, and are converged to about 5%, except beside narrow peaks and in dips. Those at the Fermi level are averaged over about 0.1 eV, so beside a steep edge they take in its tail.", "The rest of the states lies in shells that aren't named, such as most elements' outer s, or in no orbital, as between the atoms. Most metals' empty p shells aren't projected on, so their neighbours' counts and shares take in part of that weight.", "The d shell of Y is wide enough to take in part of the neighbours' states, so its weight in the filled states and at the Fermi level can be too high.", "The remaining notes are on the crystal's structure and ground state.", "r²SCAN can give a metal moments that are too large, or that the real one lacks, and can choose the wrong order."], "caution": "The crystal's structure or ground state is in some doubt; see the notes after the results.", "values": {"filled_shells": {"Y 4d": {"electrons_per_atom": 2.0, "centre_eV": -1.83, "lower_mark_eV": null, "upper_mark_eV": -0.4}, "Si 3p": {"electrons_per_atom": 3.3, "centre_eV": -2.18, "lower_mark_eV": -3.5, "upper_mark_eV": -1.2}, "C 2p": {"electrons_per_atom": 3.3, "centre_eV": -2.28, "lower_mark_eV": -3.4, "upper_mark_eV": -1.3}}, "states_at_the_fermi_level_per_eV_per_atom": 0.61, "mean_states_per_eV_per_atom_in_ranges_from_the_fermi_level": {"−1.5 to 0 eV": 0.52, "−0.3 to 0 eV": 0.33, "0 to 0.3 eV": 0.83, "0 to 1.5 eV": 0.81}, "shares_at_the_fermi_level_percent": {"Y 4d": 83, "Si 3p": 4, "C 2p": 2, "the rest": 11}, "states_at_the_fermi_level_per_eV_per_atom_of_its_element": {"Y 4d": 0.76, "Si 3p": 0.12, "C 2p": 0.09}}, "structure": {"cell": {"a": 6.331, "b": 7.518, "c": 11.256, "beta": 122.52}, "sites": [["Y", "4e", 0.1241, 0.0334, 0.246], ["Y", "4e", 0.2032, 0.6965, 0.0545], ["Y", "4e", 0.3761, 0.1671, 0.0554], ["Si", "4e", 0.3108, 0.1115, 0.7505], ["C", "2a", 0, 0, 0]], "relaxed_in": "r²SCAN", "starting_structure": "a calculated one from the Alexandria database"}, "ground_state": {"method": "r²SCAN", "program": "our DFT code", "energy_above_hull_meV_per_atom": 16, "magnetic_order": "ferromagnetic", "kind_of_order_is_decided_in_this_method": false}, "notes_on_the_results": {"notes": ["Part of Y 4d lies far down, among the s bands, which pull its lower mark down to −5.7 eV, so that isn't given as a value.", "Within 1.5 eV of the Fermi level the density of states, per eV and atom and averaged over about 0.1 eV, is highest (1.01) at −0.60 eV. It stays above half of that from −1.08 to −0.43 eV. Within 1.5 eV of the Fermi level it is lowest (0.24) at −0.20 eV.", "The remaining notes are on the crystal's structure and ground state.", "The magnetic order is undecided, since a rougher run with opposed spins, which are slight within the atomic spheres, ended near or below parallel spins and wasn't followed up."]}, "run_times": {"this_property": ["Our DFT code, r²SCAN single point with density of states (18 atoms, 120 k-points, 693-point k-mesh for the density of states, spin-polarised): 3.1 min on 16 vCPUs (AMD EPYC)."]}}